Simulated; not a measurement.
{"fragment": "Al(C2H5)2I", "formula": "AlC4H10I", "face": "D0₂₃-ZrAl₃(110)", "about": "Part of a network of reactions for the thermal atomic layer deposition of ZrAl3 on itself. The slab was cut from the crystal at rev-vdW-DF2's lattice (a = 4.007, c = 17.296 Å), and is 8.6 Å thick, with its lowest 57% of atoms held and Al outermost. In rev-vdW-DF2 it had the lowest surface energy of 26 endings of 5 low-index faces that aren't polar, each in its smallest cell, at chemical potentials midway between those of the film's equilibria with its two neighbouring solids. In rev-vdW-DF2's tests of this slab with Cl, CO and an adatom, a finer k-mesh than the energies' moved an energy of adsorption by up to 0.03 eV (1.9%), a wider cell (where the site was the same) by 0.01 eV (0.7%), and more held layers by 0.05 eV (3.6%), where the percentages are of those energies' mean size. The film is taken to be this form of the crystal, though it may grow in another, or be amorphous.", "method": "Plane-wave PAW DFT. rev-vdW-DF2 made the structures and vibrations, from starts that learned potentials proposed, and r²SCAN+rVV10, optB88-vdW and RPBE are single points on those structures. optB88-vdW is close kin to rev-vdW-DF2, so their agreement shows little, and RPBE has no dispersion, so it binds large fragments too weakly. A star marks what is adsorbed. Each fragment is alone in its cell on a clean face, where a film that grows is crowded and rough. Energies are electronic, with no zero-point energy unless they say so. The slab is Al66Zr18, with its lowest 48 atoms held, in a cell of 1.47 nm² by 25 Å, with a dipole correction. Its k-mesh is 2×2 shifted for structures and 3×3 shifted for energies, which are extrapolated from a Gaussian smearing of 0.2 eV. Each energy had a search for lower electronic states. rev-vdW-DF2's also tested for a magnet, and the other methods have spin only where it found one. Free molecules and solids were relaxed in rev-vdW-DF2 too, in cells and meshes of their own, and each method has one cutoff for them and the slab. Atoms count as bonded within 1.22 times the sum of their covalent radii plus 0.1 Å, and hollows of different stacking aren't told apart. Wavenumbers are with the slab held still, so by the reduced mass the stretch of a bond to one of its atoms is too low, by up to about half where that atom is much the lighter.", "search": "The learned potential PET-MAD relaxed 112 starts, which were made by docking it at random sites. It then tried 96 changes to the lowest. Another learned potential relaxed 144 more starts. DFT relaxed 5 of the proposed structures.", "known_errors": ["Against 9 binding energies of H, O and small molecules on Ru, Rh and Ir, derived from measurements, the mean absolute error was 0.33 eV (29% of the mean size) in rev-vdW-DF2, 0.49 (43%) in r²SCAN+rVV10, 0.33 (29%) in optB88-vdW and 0.29 (25%) in RPBE. In rev-vdW-DF2, all of them were too strong. RPBE's error is mostly that of NH₃ and two alkanes, which it binds too weakly or not at all. In rev-vdW-DF2, 7 differences between them of over 0.2 eV (0.61 on average) were 25% off, and 100% had the right sign. So rev-vdW-DF2 missed our pass mark (0.2 eV and 25%, with differences under 50% off and 85% right in sign). Trends between faces are barely tested. No measured case had a halogen, a precursor or a large ligand, or was on Mo or a compound.", "In all 26 whole reactions that were checked against tabulated enthalpies (of metal halides, carbonyls and RuO₄), all four methods put the way from the gaseous precursor to the film too far uphill, by a mean 1.6 to 1.9 eV a molecule (47% to 57% of the mean size). Their spread doesn't show this error, and how it's shared among the steps is unknown.", "A random 75 early fragments were searched again, about three times as hard and from another seed. In rev-vdW-DF2 that found a state over 0.1 eV lower (3% of a mean formation energy) in 6 of them, by at most 0.8 eV. The larger ones among them had had about 50 to 65 starts on PET-MAD, where later ones have 112."], "first_starts_that_became_something_else_on_PET-MAD": {"Al(C2H5)2* + I*": 28, "Al(C2H5)I* + C2H5*": 13, "Al(C2H5)* + C2H5* + I*": 6}, "run_times": ["a search for a fragment's poses with the learned potential PET-MAD (100 atoms): 984 s on 16 vCPUs (AMD EPYC).", "relaxations with a learned potential, and not DFT (100 atoms): 24 s on one shared H100.", "rev-vdW-DF2 relaxation of a slab, 6 runs (84 to 100 atoms): 34 to 605 s each on 16 vCPUs (AMD EPYC, Intel Xeon).", "rev-vdW-DF2 single point on a slab, with a search for lower electronic states, 2 runs (84 atoms): 63 to 272 s each on 16 vCPUs (AMD EPYC, Intel Xeon).", "r²SCAN+rVV10 single point on a slab, with a search for lower electronic states (84 atoms): 99 s on 16 vCPUs (AMD EPYC).", "optB88-vdW single point on a slab, with a search for lower electronic states (84 atoms): 56 s on 16 vCPUs (AMD EPYC).", "RPBE single point on a slab, with a search for lower electronic states (84 atoms): 31 s on 16 vCPUs (AMD EPYC)."]}